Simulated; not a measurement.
{"formula": "K8At5Br3", "space_group": "R-3m", "property": "point defect", "of": {"defect": "Yb on K's site", "site": ["K", "18h", 0.1609, 0.8391, 0.5891]}, "method": {"name": "r²SCAN+rVV10 supercell at one k-point, searched from several starting structures in PBEsol, corrected for its size, and set against HSE06's band edges", "program": "VASP 6.6.1, with our DFT code for the band edges and the permittivity, and pydefect 0.10.1 for the correction", "known_error": "Levels of a 4f shell weren't checked against measurement, but in r²SCAN Eu's lay 1.1 and 2.9 eV nearer the valence band, in two crystals, than an empirical model of spectra puts them; formation energies were 0.5 eV off for Schottky and Frenkel pairs, nearly all in halides, and a like calculation of neutral oxygen vacancies was 0.8 eV off."}, "notes": ["Only the nearest neighbours are listed, so longer bonds may be left out.", "The remaining notes are on the crystal's structure and ground state.", "Nearly all the compounds of At from which the hull is built are copies of like elements' compounds, so a missing competing phase is likelier than usual.", "Spin–orbit coupling, left out unless a result names it, is strong in At. In our r²SCAN tests it raised four astatides' formation energies by 0.2 eV per At atom, lowered KAtF₄'s by as much, and narrowed the astatides' gaps by up to 0.9 eV.", "The gap in r²SCAN+rVV10 is typically 20 to 30% too narrow, by our tests.", "With spin–orbit coupling a gap in r²SCAN+rVV10 is usually too narrow, so it needn't be nearer the real one than the gap without."], "caution": "Some of these results are doubtful; see the notes after them.", "values": {"stable_charges": null, "transition_levels": null, "formation_energy_with_fermi_level_at_valence_band_top_eV": null, "formation_energy_with_fermi_level_in_mid_gap_eV": null}, "structure": {"cell": {"a": 9.811, "c": 24.129}, "sites": [["K", "6c", 0, 0, 0.2579], ["K", "18h", 0.1609, 0.8391, 0.5891], ["At", "3a", 0, 0, 0], ["At", "3b", 0, 0, 0.5], ["At", "9d", 0.5, 0, 0.5], ["Br", "9e", 0.5, 0, 0]], "relaxed_in": "r²SCAN+rVV10", "starting_structure": "a guess, made by putting other elements into another crystal's structure, with its cell estimated from like compounds, by learned potentials and a fit to DFT's volumes"}, "ground_state": {"method": "r²SCAN+rVV10", "program": "our DFT code", "energy_above_hull_meV_per_atom": 15, "magnetic_order": "none"}, "notes_on_the_results": {"notes": ["Charges from +2 to −1 were calculated, in a supercell of 48 atoms whose images lie 9.8 Å apart. There, at one mean-value k-point, away from Γ, VASP relaxed 14 defect structures with PBEsol, and then, with r²SCAN+rVV10, the best at each charge that the defect held. A relaxation stops, often at its first step in the second functional, once it is predicted to gain under 4 meV more in the first or 8 meV in the second, and that gain is counted. One that runs out of steps may have up to 50 meV left. The size correction (after Kumagai and Oba) uses a static permittivity of 5.1. Of two sites it is on the one that is lowest at a charge of +1, by 0.00 eV in PBEsol. Its other charges were started only there, and on another site its levels may differ.", "The band edges are HSE06's, by our DFT code, 4.0 eV apart. Aligned by the mean electrostatic potential, HSE06's valence-band top lies 0.32 eV below r²SCAN+rVV10's, and its conduction-band bottom 0.11 eV above r²SCAN+rVV10's, whose gap is 3.59 eV with the supercell's settings. These values leave out spin–orbit coupling, which narrows the ground state's gap by 0.81 eV. Unless it is said below, a deep level stays put while those edges move, so its depth changes by that edge's shift.", "The defect's levels aren't settled, since at a charge of +2 and −1 a run didn't finish or didn't settle.", "The study goes on without counting those runs of the defect, so none of the numbers below is settled. That leaves no calculated state at a charge of +2, though one there may be stable. It may lie far lower, so any formation energy below may be far too high, and any charge beyond those that were calculated is a guess. As the Fermi level rises through the gap, the defect's charge goes from +1 to 0. (+1/0) isn't settled: at a charge of 0, the search for a trapped electron found only one that has at most a quarter of its orbital on any one atom, and whose depth this method can't give. It isn't known whether the defect can turn negative.", "At a charge of +1, it has 2 Br at 2.95 Å and 4 At at 3.23 to 3.29 Å, where K had 2 Br at 3.36 Å and 4 At at 3.48 to 3.60 Å.", "Formation energy, not settled: −0.87 eV with the Fermi level in mid-gap (−2.88 eV at the valence-band top and 0.98 eV or less at the conduction-band bottom), under the conditions of growth that favour the defect most, with chemical potentials, counted from the elements at 0 K, of 0.00 eV for Yb and −0.61 eV for K, in equilibrium with elemental Yb, solid KBr from the Materials Project and solid KYbBr₃ (structure by analogy). Where the energy is below zero, the defect would form until it had moved the Fermi level. These energies put the crystal 15 meV per atom above its competing phases of other formulas, which is within the functional's error, so it is taken as level with them, which narrows the chemical potentials' range or fixes them.", "At a charge of +2 and −1 at least one starting structure didn't settle, or rearranged the whole cell, and is left out. Where Yb has a partly filled d or f shell, its levels are less sure, since r²SCAN misplaces such a shell. Spin–orbit coupling is left out, though it is strong in the f shell of Yb.", "These further numbers aren't settled. A state at a charge of 0 isn't counted, since a carrier might trap itself more deeply. If it is counted, then by r²SCAN+rVV10's own states, at +1, 0 and −1, (+1/0) lies 0.04 eV inside the conduction band. At a charge of 0 the search for a trapped electron found one that is bound by 0.26 eV, but only 12% of it lies on its leading atom. The distortion that traps the electron costs 0.26 eV, so that its light would peak at 3.50 eV."]}, "run_times": {"this_property": ["Our DFT code, r²SCAN single point, 2 runs (16 atoms): 23 s (16 k-points) and 52 s (4×4×4 k-mesh) on 4 vCPUs (Intel Xeon).", "Our DFT code, r²SCAN single point with band energies (16 atoms, 16 k-points, bands at 26 k-points): 18 s on 16 vCPUs (Intel Xeon).", "Our DFT code, r²SCAN single point with band energies, 2 runs (16 atoms): 22 s (16 k-points, bands at 3 k-points) and 43 s (3×3×3 k-mesh, bands at 4 k-points) on 4 vCPUs (Intel Xeon).", "Our DFT code, HSE06 single point (16 atoms, 2×2×2 k-mesh): 39 s on 16 vCPUs (AMD EPYC).", "Our DFT code, r²SCAN DFPT Γ-point phonons, permittivity and Born charges with their ground state (16 atoms, 16 k-points, 144-point k-mesh for the field's response in a reduced basis): 12 min on 16 vCPUs (Intel Xeon).", "pydefect, finite-size charge corrections, 19 runs: 2 to 4 s each on 4 vCPUs, summing to 52 s.", "Its runs, timed or not, include those on the perfect crystal, and any on an element, but not those behind its hull of competing phases."]}}